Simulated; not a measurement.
{"formula": "Ca2AlGeP", "space_group": "P2_1/m", "property": "effective masses", "method": {"name": "r²SCAN without spin–orbit coupling or phonons, as the bare bands' conductivity masses, averaged over each edge's carriers at 300 K", "program": "The DFT code and BoltzTraP2 26.3.1", "known_error": "In our tests against HSE06 with spin–orbit coupling, r²SCAN's mean masses were 8% off for the electrons of 12 semiconductors and 13% off for the holes of nine, which were mostly too light."}, "notes": ["A carrier's mass is the harmonic mean over directions.", "The distance to the next band is the least at one k-point, among the states within 0.1 eV of the edge."], "caution": "The crystal's structure or ground state is in some doubt; see the notes after the results.", "structure": {"cell": {"a": 6.63, "b": 4.219, "c": 8.521, "beta": 94.52}, "sites": [["Ca", "2e", 0.1444, 0.25, 0.3533], ["Ca", "2e", 0.2387, 0.25, 0.915], ["Al", "2e", 0.5215, 0.25, 0.636], ["Ge", "2e", 0.699, 0.25, 0.3742], ["P", "2e", 0.7692, 0.25, 0.8594]], "relaxed_in": "r²SCAN", "starting_structure": "a calculated one from the Alexandria database"}, "values": {"electron_mass_mₑ": 0.29, "electron_masses_by_direction_mₑ": {"along b": 0.14, "at 5° from the normal to the ab plane": 0.42, "at 5° from a": 1.1}, "electron_density_of_states_mass_mₑ": 0.39, "effective_density_of_conduction_states_at_300_K_per_cm3": 6e+18, "conduction_bottom_at": "Γ", "distance_to_the_next_conduction_band_eV": 0.96, "hole_mass_mₑ": 0.28, "hole_masses_by_direction_mₑ": {"along b": 0.11, "normal to the ab plane": 0.89, "along a": 3.2}, "hole_density_of_states_mass_mₑ": 0.62, "effective_density_of_valence_states_at_300_K_per_cm3": 1.2e+19, "valence_top_at": "Γ", "distance_to_the_next_valence_band_eV": 0.21}, "ground_state": {"method": "r²SCAN", "program": "dft", "energy_above_hull_meV_per_atom": 36, "magnetic_order": "none"}, "notes_on_the_results": {"notes": ["The remaining notes are on the crystal's structure and ground state.", "In r²SCAN, a gap as narrow as this crystal's is often half the real one, or less."]}, "run_times": {"this_property": ["r²SCAN single point with band energies, 6 runs (10 atoms, 96 k-points): from 8 s (bands at 63 k-points) to 14 s (bands at 320 k-points) on 16 vCPUs (AMD EPYC), summing to 61 s.", "BoltzTraP2, band interpolation and Boltzmann transport (10 atoms, 4 bands, 672 irreducible k-points): 21 s on 4 vCPUs (AMD EPYC).", "Together these used 18 vCPU-minutes."]}}